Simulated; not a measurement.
{"formula": "K3Li2PdF9", "space_group": "P-3m1", "property": "spin–orbit splittings at the band edges", "method": {"name": "r²SCAN with spin–orbit coupling", "program": "dft", "known_error": "In our tests on 11 semiconductors with no atom heavier than tellurium, r²SCAN's split-off energies were typically 5% under the measured ones (in Carrier and Wei, arXiv:cond-mat/0403409), while its gaps are usually too narrow, and its spin splittings have had only one test against measurement (Sakano et al., arXiv:1205.3005)."}, "notes": ["The bands, and so the gap, were made self-consistent with spin–orbit coupling, with no atom moved.", "The crystal has an inversion, which with time reversal keeps every level twofold, so no band's spins are split.", "The remaining notes are on the crystal's structure and ground state.", "In our tests on compounds of Rh, Ir, Pd, Pt or Au with oxygen or a halogen, the gap in r²SCAN was typically 30 to 50% narrower than HSE06's, which may itself be too wide."], "structure": {"cell": {"a": 5.701, "c": 7.162}, "sites": [["K", "1a", 0, 0, 0], ["K", "2d", "1/3", "2/3", 0.2997], ["Li", "2d", "1/3", "2/3", 0.8902], ["Pd", "1b", 0, 0, 0.5], ["F", "3e", 0.5, 0, 0], ["F", "6i", 0.159, 0.841, 0.6537]], "relaxed_in": "r²SCAN", "starting_structure": "a calculated one from the Alexandria database"}, "values": {"r²SCAN_gap_without_the_coupling_eV": 1.96, "r²SCAN_gap_with_the_coupling_eV": 1.97, "valence_top_at": "A", "conduction_bottom_at": "L", "valence_spin_splitting_meV": 0, "valence_spin_splitting_coefficient_α_eV_Å": 0, "conduction_spin_splitting_meV": 0, "conduction_spin_splitting_coefficient_α_eV_Å": 0}, "ground_state": {"method": "r²SCAN", "program": "dft", "energy_above_hull_meV_per_atom": 19, "magnetic_order": "none"}, "notes_on_the_results": {"notes": ["Without the coupling, the valence edge at A has three levels within 59 meV. With it, the second pair of levels there lies 42 meV lower than the first, and the third 78 meV lower. The closest fit to one threefold level has a split-off energy of 42 meV. That doesn't count as a value, since unrelated levels can fit so small an energy by chance.", "Without the coupling, the conduction edge isn't a threefold level that lies clear of the other bands, so it gets no split-off energy."]}, "run_times": {"this_property": ["r²SCAN+SOC single point with band energies (15 atoms, 4×4×4 k-mesh, with a search for the band edges over many further k-points): 14 s on 16 vCPUs (Intel Xeon)."]}}